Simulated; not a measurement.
{"formula": "BPO4", "space_group": "I-4", "property": "surface energy and band edges", "of": {"face": "(1 0 0)", "termination": "half a plane of O, with O at 0.52 Å beneath it as cut"}, "method": {"name": "r²SCAN on a slab, with HSE06 for the band edges that are marked so", "program": "dft", "known_error": "In our tests on ten faces, ionisation energies were on average 0.4 eV off in HSE06 and 0.8 in r²SCAN, and up to 1.1 and 1.7 too low (MgO), and seven faces' affinities 0.3 and 0.4 eV off on average, and up to 0.9 and 1.2; the surface energy is untested."}, "notes": ["The cut parts groups that share a corner in the crystal, and leaves the bridging O on only one of them. Such a face may bond again in a way that wasn't found, and lie much lower.", "The band edges are the crystal's own, and leave out the face's states in the gap.", "The cut leaves half of one plane on each side, and a face that ends in a whole plane can have very different values.", "The cut breaks 6.9 B–O (1.46 Å) bonds per nm², for the two new faces together.", "The slab is bare and stoichiometric. A learned potential (PET-OMat) chose its cut and starting positions, from which r²SCAN relaxed it, with its middle held. A reconstruction may have been missed.", "The remaining notes are on the crystal's structure and ground state.", "The gap in r²SCAN is typically 20 to 30% too narrow, by our tests."], "caution": "Some of these results are doubtful; see the notes after them.", "structure": {"cell": {"a": 4.351, "c": 6.66}, "sites": [["B", "2a", 0, 0, 0], ["P", "2c", 0, 0.5, 0.25], ["O", "8g", 0.1387, 0.2414, 0.1231]], "relaxed_in": "r²SCAN", "starting_structure": "a measured one from the Crystallography Open Database", "slab": {"atoms": 48, "thickness_A": 17.4, "surface_cell": {"a": 4.35, "b": 6.66, "gamma": 90.0}}}, "values": {"surface_energy_J_per_m2": 0.81, "ionisation_energy_eV": 10.77, "electron_affinity_eV": 2.51, "ionisation_energy_hse06_eV": 11.7, "electron_affinity_hse06_eV": 2.19, "gap_at_face_eV": 6.73, "filled_surface_states_above_valence_top_eV": 1.53, "tensile_surface_stress_averaged_over_directions_N_per_m": 0.1, "outer_atoms_move_out_from_slab_middle_A": {"O": 0.04}}, "ground_state": {"method": "r²SCAN", "program": "dft", "energy_above_hull_meV_per_atom": 0, "magnetic_order": "none"}, "notes_on_the_results": {"notes": ["The face's states suggest that broken B–O bonds are left dangling, and a face that rebonds can have a far lower energy and other band edges.", "The gap is wider than any in our tests, so the band edges may be off by more than in those."]}, "run_times": {"this_property": ["The learned potential PET-OMat, first guess at the structure, which DFT may not use (6 atoms): 16 s on 4 vCPUs (AMD EPYC).", "The learned potential PET-OMat, screening and relaxations of candidate slabs, 4 runs (at most 128 atoms): from 1.9 min (1 face) to 6.6 min (12 faces) on 16 vCPUs (AMD EPYC), summing to 14 min.", "r²SCAN relaxation in a fixed cell (30 atoms, 12 k-points, cell with vacuum, 7 steps): 3 s on one H100 GPU.", "r²SCAN relaxation in a fixed cell, 3 runs (12 k-points, cell with vacuum): from 18 s (30 atoms, 6 steps) to 28 s (48 atoms, 6 steps) on 16 vCPUs (AMD EPYC), summing to 70 s.", "r²SCAN single point, 7 runs: from 4 s (6 atoms, 240 k-points) to 21 s (30 atoms, 6 k-points, cell with vacuum) on 4 vCPUs, summing to 74 s.", "r²SCAN single point, 10 runs: from 13 s (30 atoms, 20 k-points, cell with vacuum) to 2.9 min (72 atoms, 78 k-points, cell with vacuum) on 16 vCPUs, summing to 9.9 min.", "r²SCAN single point with band energies, 2 runs (48 atoms, 20 k-points, cell with vacuum): 50 s (bands at 26 k-points) and 58 s (bands at 29 k-points) on 16 vCPUs (AMD EPYC).", "r²SCAN single point with band energies, 2 runs (6 atoms, bands at 1 k-point): 6 s (75 k-points) and 6 s (5×5×5 k-mesh) on 4 vCPUs (AMD EPYC).", "HSE06 single point with band energies (6 atoms, 75 k-points, bands at 4 k-points): 8 s on 16 vCPUs (AMD EPYC).", "HSE06 single point, 2 runs (30 atoms, 6 k-points, cell with vacuum): 1.7 to 2.2 min each on 16 vCPUs (AMD EPYC).", "Together these used 8.3 vCPU-hours and 3 s of an H100.", "These runs were for 4 cuts of its faces together."]}}